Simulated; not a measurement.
{"material": "amorphous Ti₅₆Ni₃₂Fe₁₂", "nominal_atomic_percent": {"Fe": 12.0, "Ni": 32.0, "Ti": 56.0}, "how_its_cells_were_made": "The learned potential PET-OMat-S 1.0 cooled 6 melts of about 100 atoms (starting temperature 1600 to 1700 K) at 12 to 14 K/ps, with its pressure corrected to DFT's, to 45% of their starting temperature, and then to 300 K in a few ps. VASP, in r²SCAN at one k-point, with collinear spin from a ferromagnetic start, then relaxed each glass's atoms and volume at 0 K. So fast a quench leaves more disorder than a real glass has, and the composition may really crystallise or unmix.", "cell": "Number 1 of 6. One cell's values scatter about the glass's.", "atoms_in_the_cell": {"Fe": 12, "Ni": 32, "Ti": 56}, "structure": {"method": "A learned potential's quench, relaxed in r²SCAN by VASP.", "cubic_cell_side_angstrom": 11.185, "positions_angstrom": {"Fe": [[1.72, 4.18, 2.53], [8.58, 5.32, 8.18], [8.47, 2.94, 5.53], [0.29, 3.29, 9.84], [7.54, 9.86, 10.29], [7.63, 4.4, 3.8], [7.21, 6.08, 10.92], [3.36, 10.32, 2.34], [5.16, 1.8, 9.38], [8.66, 0.52, 4.59], [5.33, 7.29, 0.76], [3.28, 10.44, 6.96]], "Ni": [[9.12, 4.45, 10.31], [10.36, 8.33, 1.49], [3.85, 2.59, 4.32], [1.52, 2.27, 0.88], [5.24, 4.65, 0.55], [6.91, 8.43, 3.11], [3.75, 8.49, 5.31], [0.95, 11.11, 7.19], [0.05, 2.38, 3.02], [5.93, 0.14, 7.07], [8.83, 8.04, 4.95], [7.7, 7.64, 7.1], [8.29, 0.77, 6.84], [1.74, 7.05, 8.97], [10.8, 6.18, 4.79], [2.2, 1.34, 5.67], [4.69, 4.09, 8.13], [2.35, 4.72, 8.59], [10.45, 4.28, 6.4], [3.26, 6.19, 1.64], [3.12, 4.02, 6.23], [1.91, 8.23, 2.4], [1.18, 5.76, 6.72], [9.89, 6.13, 0.61], [5.79, 3.25, 2.8], [10.51, 0.9, 1.33], [2.73, 0.87, 8.72], [11.01, 0.07, 3.71], [3.8, 8.26, 8.71], [10.83, 9.06, 8.51], [4.65, 1.11, 2.52], [8.02, 0.12, 0.93]], "Ti": [[6.86, 2.85, 7.35], [11.06, 8.4, 3.84], [0.6, 6.15, 2.3], [5.95, 7.0, 5.03], [1.28, 3.9, 4.85], [3.68, 3.26, 1.6], [4.14, 5.97, 9.92], [5.32, 8.83, 7.04], [4.42, 8.29, 2.95], [1.85, 5.02, 0.02], [2.15, 1.28, 3.11], [6.15, 8.04, 9.73], [8.86, 6.63, 2.91], [4.74, 10.6, 9.2], [3.3, 8.47, 0.14], [10.73, 1.64, 5.57], [9.16, 10.07, 2.81], [1.78, 10.15, 4.64], [3.78, 5.07, 3.75], [9.95, 4.18, 3.78], [7.88, 4.2, 1.3], [9.47, 3.0, 8.2], [10.74, 3.79, 0.97], [5.67, 4.32, 5.51], [2.05, 6.86, 4.63], [3.29, 0.5, 0.29], [1.68, 8.49, 6.91], [7.23, 9.97, 5.28], [9.85, 10.07, 10.81], [8.08, 9.62, 8.06], [8.58, 1.9, 2.74], [0.97, 10.25, 1.46], [9.09, 1.94, 10.89], [5.56, 10.03, 0.67], [1.81, 9.87, 9.39], [7.83, 8.25, 0.88], [7.24, 0.85, 9.26], [4.41, 10.93, 4.74], [9.02, 7.34, 9.64], [3.2, 2.92, 9.95], [6.66, 3.85, 9.86], [0.64, 1.08, 10.24], [8.32, 5.54, 5.71], [1.2, 2.71, 7.67], [10.19, 9.98, 5.96], [4.22, 1.89, 6.93], [6.57, 10.95, 2.85], [3.67, 6.26, 6.96], [11.09, 5.34, 9.01], [6.27, 5.92, 7.81], [6.33, 1.72, 4.76], [0.57, 7.71, 10.89], [6.01, 1.83, 0.56], [10.07, 0.34, 8.35], [10.27, 7.16, 6.99], [6.1, 5.87, 2.5]]}}, "density": {"method": "The volume that VASP's r²SCAN gave after the learned potential's quench.", "known_error": "Against 31 measured amorphous metals it was 3% high on average, and its root-mean-square error in a change was 9%.", "g_per_cm3": 6.21}}